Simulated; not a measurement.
{"formula": "YTaO4", "space_group": "P2/c", "property": "vacancy", "of": {"defect": "Y vacancy", "charge": 0}, "method": {"name": "r²SCAN supercell, relaxed in a fixed cell", "program": "dft", "known_error": "In 25 pure metals the vacancy's energy was 0.3 eV from the measured one on average and up to 1.1 eV off, and five vacancies other than O's in compounds with a gap were 0.2 to 1.1 eV too low; no alloy or metallic compound was checked, and of magnetic compounds only two oxides, whose O vacancies were 0.3 and 0.9 eV too high."}, "notes": ["It is in a supercell of 96 atoms that repeats every 10.9 Å.", "In the compound the chemical potential of Y is at most its element's, and wherever it is lower, the vacancy costs less by as much.", "Only the neutral defect was calculated, though in a crystal with a gap a charged one may cost less.", "The values leave out spin–orbit coupling.", "The remaining notes are on the crystal's structure and ground state.", "In a wide-gap oxide of Ti, V, Nb, Ta, Mo or W, the gap in r²SCAN is typically 0 to 15% below the measured edge of absorption, by our tests."], "caution": "Some of these results are doubtful; see the notes after them.", "structure": {"cell": {"a": 5.115, "b": 5.459, "c": 5.305, "beta": 96.46}, "sites": [["Y", "2e", 0, 0.234, 0.25], ["Ta", "2f", 0.5, 0.6947, 0.25], ["O", "4g", 0.2512, 0.0841, 0.5994], ["O", "4g", 0.2683, 0.4367, 0.9925]], "relaxed_in": "r²SCAN", "starting_structure": "a measured one from the Crystallography Open Database"}, "values": {"formation_energy_with_its_atom_put_in_its_element_eV": 15.05, "the_same_with_no_atom_moved_eV": 17.14, "element_as": "hcp Y (space group P6_3/mmc, ferromagnetic in r²SCAN, unlike the real metal; the moments lower that metal by about 40 meV per Y atom)", "change_of_net_moment_muB": 1.0}, "ground_state": {"method": "r²SCAN", "program": "dft", "energy_above_hull_meV_per_atom": 0, "magnetic_order": "none"}, "notes_on_the_results": {"notes": ["Relaxing moves the nearest atoms: 8 O by between 0.39 Å inwards and 0.27 Å outwards. That counts only the distance from the site, and the whole move is up to 1.32 Å. The distances that shorten by 0.4 Å or more, to under 3.6 Å, are 1 O–O from 2.81 to 1.33 Å, 1 O–Ta from 4.13 to 3.00 Å, 1 O–Y from 3.90 to 3.35 Å, 1 O–O from 2.85 to 2.42 Å, 2 O–O from 4.15 to 3.23 Å and 1 O–O from 4.79 to 3.56 Å.", "The crystal's gap in r²SCAN is 4.59 eV, and the vacancy leaves 1.0 empty states in it, about 1.3 eV above the valence band, and 4.0 empty states in it, about 4.2 eV above the valence band.", "Many real oxides, nitrides and halides trap a hole on one or two anions beside a cation's vacancy, and a functional without exact exchange tends to spread it. So such a vacancy's empty levels may lie much deeper in the gap, and nothing here shows that it is a shallow acceptor.", "A learned potential (PET-OMat) gave DFT its first guess, and found no other low minimum by pushing the atoms around this vacancy. Four further starting structures for DFT had a new bond between two of the vacancy's anions. One of those gave the lowest form. Also relaxed: the same site from a starting structure with bonded anions, 0.32 eV higher (its largest move is O's 1.74 Å, its shortest new contact is O–O at 1.33 Å and its highest filled level lies about 0.4 eV above the valence band); the same site from a starting structure with bonded anions, 0.69 eV higher (its largest move is O's 1.22 Å and its shortest new contact is O–O at 1.47 Å); the same site from its first guess, 0.92 eV higher (its largest move is O's 0.24 Å); the same site from a starting structure with bonded anions, 0.95 eV higher."]}, "run_times": {"this_property": ["The learned potential PET-OMat, relaxations of a supercell with a vacancy (95 atoms, 1 defect position): 2.2 min on 16 vCPUs (AMD EPYC).", "r²SCAN relaxation in a fixed cell, 11 runs (9 k-points): from 45 s (95 atoms, 5 steps) to 5.2 min (95 atoms, spin-polarised, 11 steps) on 16 vCPUs (AMD EPYC), summing to 26 min.", "r²SCAN single point, 15 runs (95 atoms, spin-polarised): from 66 s to 2.1 min (both of those: 9 k-points) on 16 vCPUs, summing to 23 min.", "r²SCAN single point, 2 runs (12 atoms): 9 s (72 k-points) and 11 s (128 k-points) on 4 vCPUs (AMD EPYC).", "Together these used 14 vCPU-hours.", "Its runs, timed or not, include those on the perfect crystal, but not any shared ones behind its element's energy."]}}